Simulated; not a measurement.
{"formula": "Al(OH)3", "space_group": "P2_1/c", "property": "band gap", "method": {"name": "HSE06, without phonons or spin–orbit coupling, but for the values that name the coupling", "program": "dft"}, "notes": ["Coordinates of k are in the reciprocal axes of the conventional cell.", "The remaining notes are on the crystal's structure and ground state.", "A real form can lie above another if it is made at high pressure or temperature. DFT can also misrank two forms, as r²SCAN puts rutile above anatase, and hcp Co above bcc."], "values": {"band_gap_eV": 7.32, "gap_type": "direct", "valence_top_at": "Γ", "conduction_bottom_at": "Γ", "least_direct_gap_eV": 7.32, "band_gap_with_spin_orbit_eV": 7.32}, "structure": {"cell": {"a": 5.026, "b": 8.605, "c": 10.503, "beta": 118.28}, "sites": [["Al", "4e", 0.0298, 0.1653, 0.5035], ["Al", "4e", 0.4635, 0.6678, 0.4966], ["O", "4e", 0.1627, 0.6929, 0.8826], ["O", "4e", 0.2453, 0.1765, 0.3954], ["O", "4e", 0.2436, 0.5097, 0.1131], ["O", "4e", 0.2535, 0.6721, 0.6087], ["O", "4e", 0.2603, 0.0114, 0.8877], ["O", "4e", 0.3389, 0.1913, 0.1178], ["H", "4e", 0.0263, 0.7319, 0.7862], ["H", "4e", 0.0593, 0.0395, 0.8708], ["H", "4e", 0.2579, 0.5057, 0.2091], ["H", "4e", 0.2935, 0.0957, 0.1509], ["H", "4e", 0.3333, 0.0802, 0.3849], ["H", "4e", 0.386, 0.7044, 0.7084]], "relaxed_in": "r²SCAN+rVV10", "starting_structure": "a measured one from the Crystallography Open Database"}, "ground_state": {"method": "r²SCAN+rVV10", "program": "dft", "energy_above_hull_meV_per_atom": 12, "band_gap_eV": 6.05, "magnetic_order": "none"}, "notes_on_the_results": {"notes": ["The valence bands are as high at a point near k = (0.01, 0.02, 0.29), to within 0.01 eV.", "Spin–orbit coupling doesn't change the gap in r²SCAN on this structure, and so is taken not to change HSE06's.", "The remaining notes are on the crystal's structure and ground state.", "The crystal lies 12 meV per atom above another structure of this formula, one from the Materials Project in space group P2_12_12_1."], "on_the_method": {"known_error": "In our tests on 19 crystals other than halides to which it gave over 6 eV, HSE06 missed the measured gap, mostly an edge of absorption, by 0.65 eV on average, and was usually too narrow."}}, "run_times": {"this_property": ["HSE06 single point with band energies (56 atoms, 16 k-points, bands at 5 k-points): 27 s on 16 vCPUs (AMD EPYC).", "r²SCAN single point, 2 runs (56 atoms): 8 s (24 k-points) and 15 s (90 k-points) on 16 vCPUs (AMD EPYC).", "r²SCAN single point with band energies, 3 runs (56 atoms, 24 k-points): from 8 s (bands at 22 k-points) to 13 s (bands at 47 k-points) on 16 vCPUs (AMD EPYC), summing to 29 s.", "r²SCAN+SOC single point with band energies (56 atoms, 24 k-points, with a search for the band edges over many further k-points): 21 s on 16 vCPUs (AMD EPYC).", "Together these used 27 vCPU-minutes.", "Of these, the runs added for a study of the band edges with spin–orbit coupling (methods run: r²SCAN, r²SCAN+SOC) used 19 vCPU-minutes.", "A calculation may also rest on runs that weren't added for it."]}}